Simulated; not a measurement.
{"series": "Guests put into the same voids of amorphous ZrB₂, in which only the guest changes", "guest": "Re", "host": "amorphous ZrB₂", "what": "One extra Re atom, put in turn into each cell's roomiest void and the roomiest that lies 4.5 Å or more from that, and the lowest way that was found out of the place in which it comes to rest. That can be the site of a host atom, which it has pushed away. These are single hops, often uphill or with neighbours moving too, and not a path across the film.", "method": "Plane-wave PAW DFT in our DFT code, in neutral cells at the host's own lattice, with a Gaussian smearing of 0.1 eV and no vibrational terms. r²SCAN relaxed the atoms to about 0.025 eV/Å, and ran climbing-image elastic bands to 0.06, at the one k-point (¼, ¼, ¼) and without the program's default test that a top has only one unstable direction. Its energies are single points with a search for lower electronic states, on a shifted 2×2×2 mesh, with a smooth cutoff centred on 510 eV, and are extrapolated to no smearing. PBEsol and RPBE have the same structures, scaled to the host's volume in that functional, with no relaxation or search of their own, so a very low barrier can come out negative. They start from r²SCAN's state, or for a foreign guest from V to Ni afresh, with a moment on it.", "search": "The learned potential PET-MAD-S 1.6 let the guest fall, up to six times, to any lower state that it found within 2 Å or behind a barrier under 0.3 eV. It then pulled it in up to 16 directions until it rested in a well 2 Å or more away, and relaxed up to six of those paths. r²SCAN ran up to four of the lowest. From r²SCAN's start, another learned potential then made bands to up to 32 points around the guest, and r²SCAN ran up to three of the lowest. Where r²SCAN met a lower start, both searches proposed again from there, for up to six rounds in all. r²SCAN's lowest band from the last start that moves the guest 1.8 Å or more is given, with any that ends in a well preferred. In 1 of the voids a like guest's result pointed to a much lower path or site, so its path, or its whole structure with this guest in its place, was tried too, with more rounds from any lower start. ", "definitions": "The solution energy is the cell's with the guest, less the host's and that of an atom of the guest's element. Where the host relaxed to a lower state once the guest was taken out, that state is the reference (host_settled_by_eV). The barrier is the path's top over its start, and the top over the element is the sum of those two. Any settling of the glass along the path counts in its top and end. Where the guest's resting place includes the chief moves of a still lower state, which the same cell reached once a guest was taken out in another run, that one is the reference (host_settled_in_another_run_by_eV). An element's reference is its crystal, relaxed in each functional: hexagonal close-packed Re. A rate is (kT/h) exp(−barrier/kT), with that prefactor assumed, for a guest that is already at the start. It ignores the hop back, and so is no rate of diffusion. Neighbours lie within 0.45 Å of the sum of the two covalent radii. Charges and volumes are Bader's, and are null where the program warned of unstable basins at or beside the guest, and for Be, whose charges proved erratic. Moments are Hirshfeld's, and in a host that is otherwise no magnet a small one on the cell alone may be an artefact. atoms_near lists those within 3.6 Å of the guest, by their x, y and z from it in Å. band is at the one k-point, and gives each image's distance of the guest from its start in Å, and its energy in eV. Of the other bands, an unfinished one was usually stopped as too high, so its top is no saddle, and one to no well ends under 0.05 eV below its top. band's_warnings are the program's own codes. estimated_change_at_a_relaxed_volume_eV comes from the pressures and the bulk modulus, and isn't included in any value.", "lab_check": "This missed its check. It rests on three loose measurements of Cu's activation energy, with a mark of 25% on average. The last probably includes the energy of solution, and our mean top over the element is 58% under it. We found no value that we could use for amorphous Ta–N, Ta–Si–N, Ti–Si–N, W–N or a carbide. In 32 scored cases in metallic glasses the same barrier was on average 53% off, and too low in all. So these single hops' barriers and rates shouldn't be taken for those of long-range diffusion. No solution energy was checked.", "known_errors": "Sites differ, so in nitrides and carbides a case's mean solution energy has a standard error of about 0.24 eV (34% of its typical size), and its mean barrier one of 0.23 eV (18%). In other hosts those are 0.16 eV (26%) and 0.18 eV (16%). A missed path leaves a barrier too high, and a missed site leaves a solution energy too high and usually its barrier too low. A settling of the glass that no run exposed counts as binding, and leaves a solution energy too low. The later rounds of the search lowered the first round's top by over 0.1 eV in 161 of 791 voids. In 5% of hops the motion across the top is chiefly the host's, so the barrier of the guest's own step may differ. In 15 cases, a search twice as hard from another seed moved 90 solution energies by a mean of 0.24 eV (31% of their mean size): 22 down and 14 up by over 0.1 eV, and at worst by 2.0. It moved 88 barriers by a mean of 0.29 eV (22% of their mean size): 22 down and 24 up by over 0.1 eV, and at worst by 2.5. It moved those 15 cases' mean barriers by a mean of 0.16 eV (12% of their mean size). Going from the one k-point to the mesh moved 1309 barriers of voids and vacancies by a mean of 0.05 eV (5% of their mean size), and a 3×3×3 mesh then moved 16 voids' barriers by a mean of 0.02 eV (1% of their mean size). VASP's r²SCAN, on the same structures, differed from 23 barriers by a mean of 0.005 eV (0.5% of their mean size). The test of a top's order left 13 voids' barriers unchanged, 12 of them in metallic glasses. Three more, in trial cells of nitrides, gave no comparison, as the repeat found a lower start. No larger cell was tried.", "the_host": {"cells": "3 periodic cells with no surface, chosen from four or five for a low energy and no strong Bragg peak, though so small a cell can be partly ordered or demixed. Learned potentials quenched them from the melt (NEP89, under 1 GPa, at about 9 and 40 K/ps). The learned PET-MAD-S 1.6 annealed each briefly and kept whichever of 600 or more local disturbances, swaps of unlike atoms among them, lowered it, and r²SCAN relaxed it to about zero stress. Such a glass can still settle further, and a deposited film can be more porous, less pure or crystalline.", "atoms_in_a_cell": {"B": 80, "Zr": 40}, "in_r²SCAN_without_spin": {"density_g_cm3": 5.58, "one_cell's_rough_bulk_modulus_GPa": 190, "states_at_the_Fermi_level_per_eV_and_atom": 0.25, "mean_Bader_charges_e": {"B": -0.79, "Zr": 1.57}}}, "over_the_voids": {"solution_energy_eV": {"count": 6, "mean": {"PBEsol": 0.04, "RPBE": 0.04}, "r²SCAN's_range": [-0.55], "r²SCAN's_standard_error": 0.21, "methods'_agreement_beyond_0.05_eV": {"on_each_member's_sign": {"agree": 5, "disagree": 0, "too_close_to_tell": 1}, "on_each_pair's_order": {"agree": 13, "disagree": 1, "too_close_to_tell": 1}}}, "barrier_eV": {"count": 6, "mean": {"r²SCAN": 2.79, "PBEsol": 2.76, "RPBE": 2.66}, "r²SCAN's_range": [3.29], "r²SCAN's_standard_error": 0.2, "methods'_agreement_beyond_0.05_eV": {"on_each_member's_sign": {"agree": 6, "disagree": 0}, "on_each_pair's_order": {"agree": 13, "disagree": 1, "too_close_to_tell": 1}}}, "top_over_the_element_eV": {"count": 6, "mean": {"r²SCAN": 2.81, "PBEsol": 2.8, "RPBE": 2.7}, "r²SCAN's_range": [1.92], "r²SCAN's_standard_error": 0.27, "methods'_agreement_beyond_0.05_eV": {"on_each_member's_sign": {"agree": 6, "disagree": 0}, "on_each_pair's_order": {"agree": 14, "disagree": 1}}}}, "voids": [{"cell": 1, "barrier_eV": {"PBEsol": 2.77, "RPBE": 2.7}, "end_over_start_eV": {"PBEsol": 2.12, "RPBE": 2.04}, "log10_of_the_hop's_rate_per_s": {"100 °C": {"r²SCAN": -26.6, "PBEsol": -24.5, "RPBE": -23.6, "spread": 3.0}, "400 °C": {"r²SCAN": -8.8, "PBEsol": -7.6, "RPBE": -7.1, "spread": 1.7}}, "in_r²SCAN": {"start's_distance_from_the_void_Å": 1.2, "at_the_start": {"neighbours": {"B": {"count": 7, "shortest_Å": 2.12, "mean_Å": 2.27}, "Zr": {"count": 8, "shortest_Å": 2.72, "mean_Å": 3.21}}, "charge_e": -0.05, "volume_Å³": 17.0, "moment_μB": 0.0}, "host_atoms_displaced_over_1_Å_at_the_start": {"B": 4, "Zr": 1}, "rise_in_the_cell's_pressure_on_insertion_GPa": 2.68, "estimated_change_at_a_relaxed_volume_eV": {"solution_energy": -0.17, "barrier": -0.06}, "at_the_top": {"neighbours": {"B": {"count": 5, "shortest_Å": 2.13, "mean_Å": 2.22}, "Zr": {"count": 6, "shortest_Å": 2.64, "mean_Å": 3.13}}, "charge_e": -0.13, "volume_Å³": 18.6, "moment_μB": 0.0, "atoms_near": "B 1.71 -1.18 -0.47; B -0.98 -0.09 1.91; B -1.99 -0.72 0.66; B -1.43 -1.64 -0.65; B 2.15 0.57 -0.68; Zr 0.39 2.53 -0.65; Zr 0.19 -2.36 1.28; B -0.21 1.33 -2.69; Zr 0.36 -2.39 -2.00; Zr -2.38 1.99 0.81; B 1.72 -0.34 2.72; B -1.88 -1.42 2.37; B -1.43 0.25 -3.01; Zr -0.11 1.86 2.82; B 0.12 -0.14 -3.57; B -1.10 -3.38 -0.45"}, "moving_most_across_the_top": "the guest", "at_the_end": {"neighbours": {"B": {"count": 6, "shortest_Å": 2.21, "mean_Å": 2.34}, "Zr": {"count": 8, "shortest_Å": 2.64, "mean_Å": 3.17}}, "charge_e": -0.26, "volume_Å³": 18.5, "moment_μB": 0.0}, "jump_Å": 2.17, "neighbours_left_behind": 7, "other_atoms_that_moved_over_1_Å": ["B 2.1", "B 1.6", "B 1.4"], "band": [[0.0, 0.0], [0.1, 0.47], [0.1, 1.15], [0.1, 0.61], [0.3, 0.62], [0.3, 1.18], [0.3, 1.76], [0.8, 2.47], [1.3, 2.96], [1.8, 2.56], [2.2, 2.19]], "other_bands'_tops_eV": ["3.07", "4.36 (unfinished)", "5.64 (unfinished)", "6.11 (unfinished)"], "moved_with_spin": false, "rise_in_the_cell's_pressure_from_start_to_top_GPa": 0.44}}, {"cell": 1, "took_the_site_of_a_host_atom": "B", "solution_energy_eV": {"r²SCAN": -0.04, "PBEsol": 0.07, "RPBE": 0.03}, "barrier_eV": {"r²SCAN": 3.29, "PBEsol": 3.13, "RPBE": 3.08}, "top_over_the_element_eV": {"r²SCAN": 3.25, "PBEsol": 3.21, "RPBE": 3.11}, "end_over_start_eV": {"r²SCAN": 3.12, "PBEsol": 3.04}, "log10_of_the_hop's_rate_per_s": {"100 °C": {"r²SCAN": -31.6, "PBEsol": -29.4, "RPBE": -28.7, "spread": 2.9}, "400 °C": {"r²SCAN": -11.5, "PBEsol": -10.3, "RPBE": -9.9, "spread": 1.6}}, "in_r²SCAN": {"start's_distance_from_the_void_Å": 2.4, "at_the_start": {"neighbours": {"B": {"count": 7, "shortest_Å": 2.16, "mean_Å": 2.27}, "Zr": {"count": 7, "shortest_Å": 2.71, "mean_Å": 3.13}}, "charge_e": -0.19, "volume_Å³": 17.7, "moment_μB": 0.0}, "host_atoms_displaced_over_1_Å_at_the_start": {"B": 4}, "rise_in_the_cell's_pressure_on_insertion_GPa": 2.33, "estimated_change_at_a_relaxed_volume_eV": {"solution_energy": -0.13, "barrier": -0.08}, "at_the_top": {"neighbours": {"B": {"count": 6, "shortest_Å": 2.16, "mean_Å": 2.3}, "Zr": {"count": 7, "shortest_Å": 2.41, "mean_Å": 2.97}}, "charge_e": -0.41, "volume_Å³": 16.5, "moment_μB": 0.0, "atoms_near": "B -0.17 0.70 2.03; B 0.22 -1.09 1.93; B 0.05 -1.59 -1.62; B 1.22 -1.94 -0.33; B -0.43 2.21 -0.76; Zr -2.24 -0.58 -0.68; B 1.18 1.74 -1.23; Zr 1.96 1.05 1.10; Zr -0.67 0.68 -2.71; Zr -2.17 1.93 1.15; B 2.81 -1.52 0.18; Zr -1.02 -3.00 0.48; Zr 2.55 -0.53 -2.04; Zr -2.08 -0.82 2.57; B 0.80 3.30 -0.37; B -1.57 -2.50 -1.87; B 0.57 2.21 2.71; B -1.95 2.61 -1.50"}, "moving_most_across_the_top": "B, 2.3 Å from the guest", "at_the_end": {"neighbours": {"B": {"count": 6, "shortest_Å": 2.12, "mean_Å": 2.24}, "Zr": {"count": 7, "shortest_Å": 2.39, "mean_Å": 2.96}}, "charge_e": -0.42, "volume_Å³": 16.0, "moment_μB": 0.0}, "jump_Å": 2.15, "neighbours_left_behind": 6, "other_atoms_that_moved_over_1_Å": ["B 1.5", "B 1.4", "Zr 1.1"], "band": [[0.0, 0.0], [0.0, 0.17], [0.0, 0.26], [0.1, 0.96], [0.4, 1.81], [0.6, 2.06], [1.0, 1.93], [1.1, 2.4], [1.4, 3.11], [1.9, 3.31], [2.1, 3.08]], "other_bands'_tops_eV": ["3.36", "3.36", "3.60", "4.27 (unfinished)", "4.34 (unfinished)"], "moved_with_spin": false, "rise_in_the_cell's_pressure_from_start_to_top_GPa": 0.7}}, {"cell": 2, "barrier_eV": {"PBEsol": 2.12, "RPBE": 1.99}, "end_over_start_eV": {"PBEsol": 0.98, "RPBE": 0.94}, "log10_of_the_hop's_rate_per_s": {"100 °C": {"r²SCAN": -13.7, "PBEsol": -15.8, "RPBE": -14.0, "spread": 2.1}, "400 °C": {"r²SCAN": -1.6, "PBEsol": -2.8, "RPBE": -1.7, "spread": 1.2}}, "in_r²SCAN": {"start's_distance_from_the_void_Å": 1.0, "at_the_start": {"neighbours": {"B": {"count": 5, "shortest_Å": 2.16, "mean_Å": 2.29}, "Zr": {"count": 8, "shortest_Å": 2.65, "mean_Å": 3.1}}, "charge_e": -0.61, "volume_Å³": 20.7, "moment_μB": 0.0, "atoms_near": "B 1.84 -0.49 1.02; B 1.05 0.79 1.77; B -1.46 1.59 0.68; B 0.98 -1.14 -1.84; B -0.56 1.05 2.12; Zr 1.27 1.17 -2.01; Zr 0.21 -1.53 2.41; Zr -2.48 -0.50 1.41; Zr -2.12 1.29 -1.89; Zr 0.39 -3.09 -0.30; B -2.27 -2.27 -0.38; Zr -1.15 -1.66 -2.57; Zr 2.91 1.71 0.57; B 2.35 -2.10 1.33; Zr 0.33 3.27 1.02"}, "host_atoms_displaced_over_1_Å_at_the_start": {"B": 1}, "rise_in_the_cell's_pressure_on_insertion_GPa": 1.81, "estimated_change_at_a_relaxed_volume_eV": {"solution_energy": -0.08, "barrier": -0.06}, "at_the_top": {"neighbours": {"B": {"count": 6, "shortest_Å": 2.18, "mean_Å": 2.47}, "Zr": {"count": 6, "shortest_Å": 2.55, "mean_Å": 2.97}}, "charge_e": -0.37, "volume_Å³": 19.2, "moment_μB": 0.0}, "moving_most_across_the_top": "the guest", "at_the_end": {"neighbours": {"B": {"count": 6, "shortest_Å": 2.14, "mean_Å": 2.28}, "Zr": {"count": 6, "shortest_Å": 2.49, "mean_Å": 2.86}}, "charge_e": -0.37, "volume_Å³": 17.4, "moment_μB": 0.0}, "jump_Å": 2.53, "neighbours_left_behind": 8, "other_atoms_that_moved_over_1_Å": ["B 1.8", "B 1.6", "B 1.3"], "band": [[0.0, 0.0], [0.5, 0.28], [0.6, 1.12], [0.7, 1.08], [0.7, 0.15], [0.8, 0.38], [1.0, 1.16], [1.1, 1.85], [1.5, 2.09], [2.0, 1.38], [2.5, 0.86]], "other_bands'_tops_eV": ["2.09", "2.53 (unfinished)", "3.65 (unfinished)", "4.05 (unfinished)", "2.56 (unfinished)"], "moved_with_spin": false, "rise_in_the_cell's_pressure_from_start_to_top_GPa": 0.65}}, {"cell": 2, "took_the_site_of_a_host_atom": "B", "barrier_eV": {"PBEsol": 2.73, "RPBE": 2.8}, "end_over_start_eV": {"PBEsol": 1.96, "RPBE": 2.0}, "log10_of_the_hop's_rate_per_s": {"100 °C": {"r²SCAN": -26.7, "PBEsol": -24.0, "RPBE": -25.0, "spread": 2.7}, "400 °C": {"r²SCAN": -8.8, "PBEsol": -7.3, "RPBE": -7.9, "spread": 1.5}}, "in_r²SCAN": {"start's_distance_from_the_void_Å": 2.8, "at_the_start": {"neighbours": {"B": {"count": 7, "shortest_Å": 2.04, "mean_Å": 2.24}, "Zr": {"count": 7, "shortest_Å": 2.81, "mean_Å": 3.13}}, "charge_e": 0.0, "volume_Å³": 16.3, "moment_μB": 0.0}, "host_atoms_displaced_over_1_Å_at_the_start": {"B": 3}, "rise_in_the_cell's_pressure_on_insertion_GPa": 3.3, "estimated_change_at_a_relaxed_volume_eV": {"solution_energy": -0.25, "barrier": 0.07}, "at_the_top": {"neighbours": {"B": {"count": 5, "shortest_Å": 1.95, "mean_Å": 2.27}, "Zr": {"count": 6, "shortest_Å": 2.44, "mean_Å": 2.97}}, "charge_e": -0.57, "volume_Å³": 18.3, "moment_μB": 0.0}, "moving_most_across_the_top": "the guest", "at_the_end": {"neighbours": {"B": {"count": 6, "shortest_Å": 2.03, "mean_Å": 2.32}, "Zr": {"count": 6, "shortest_Å": 2.5, "mean_Å": 2.88}}, "charge_e": -0.42, "volume_Å³": 16.7, "moment_μB": 0.0}, "jump_Å": 2.55, "neighbours_left_behind": 8, "other_atoms_that_moved_over_1_Å": [], "band": [[0.0, 0.0], [0.2, 0.4], [0.8, 1.72], [1.4, 2.66], [1.9], [2.2, 2.9], [2.4, 2.47], [2.5, 2.31]], "other_bands'_tops_eV": ["3.23", "3.39 (unfinished)", "4.67 (unfinished)"], "moved_with_spin": false, "rise_in_the_cell's_pressure_from_start_to_top_GPa": -0.48}}, {"cell": 3, "solution_energy_eV": {"r²SCAN": -0.55, "PBEsol": -0.61, "RPBE": -0.54}, "barrier_eV": {"RPBE": 3.02}, "top_over_the_element_eV": {"r²SCAN": 2.6, "PBEsol": 2.62, "RPBE": 2.48}, "end_over_start_eV": {"PBEsol": 2.47, "RPBE": 2.24}, "log10_of_the_hop's_rate_per_s": {"100 °C": {"r²SCAN": -29.6, "PBEsol": -30.7, "RPBE": -28.0, "spread": 2.7}, "400 °C": {"r²SCAN": -10.4, "PBEsol": -11.0, "RPBE": -9.5, "spread": 1.5}}, "host_settled_in_another_run_by_eV": {"r²SCAN": 0.3}, "in_r²SCAN": {"start's_distance_from_the_void_Å": 1.3, "at_the_start": {"neighbours": {"B": {"count": 6, "shortest_Å": 2.23, "mean_Å": 2.32}, "Zr": {"count": 8, "shortest_Å": 2.64, "mean_Å": 3.07}}, "charge_e": -0.37, "volume_Å³": 18.4, "moment_μB": 0.0}, "host_atoms_displaced_over_1_Å_at_the_start": {"B": 3}, "rise_in_the_cell's_pressure_on_insertion_GPa": 1.83, "estimated_change_at_a_relaxed_volume_eV": {"solution_energy": -0.17, "barrier": -0.14}, "at_the_top": {"neighbours": {"B": {"count": 5, "shortest_Å": 2.12, "mean_Å": 2.25}, "Zr": {"count": 5, "shortest_Å": 2.65, "mean_Å": 2.89}}, "charge_e": -0.28, "volume_Å³": 18.1, "moment_μB": 0.0, "atoms_near": "B 0.82 1.14 1.59; B 2.05 0.17 0.78; B 1.94 0.54 -0.87; B -1.41 -0.48 -1.73; B -0.80 1.82 1.41; Zr 1.66 -2.05 -0.31; Zr -0.59 1.96 -1.69; Zr -2.67 0.19 0.24; B -0.39 -1.77 -2.15; Zr -1.64 -2.57 -0.31; B -0.07 -2.62 1.59; B 3.35 -0.41 -0.20; B -1.66 -2.03 2.16; Zr 1.68 -0.96 2.80; B -2.60 0.59 -2.40"}, "moving_most_across_the_top": "the guest", "at_the_end": {"neighbours": {"B": {"count": 5, "shortest_Å": 2.13, "mean_Å": 2.2}, "Zr": {"count": 7, "shortest_Å": 2.53, "mean_Å": 3.02}}, "charge_e": -0.47, "volume_Å³": 18.8, "moment_μB": 0.0}, "jump_Å": 3.26, "neighbours_left_behind": 9, "other_atoms_that_moved_over_1_Å": ["Zr 1.1"], "band": [[0.0, 0.0], [0.0, 0.08], [0.4, 1.85], [1.1, 3.01], [1.6, 3.18], [1.9, 2.89], [2.1, 2.57], [2.5, 2.78], [2.6, 2.94], [3.0, 2.71], [3.3, 2.43]], "other_bands'_tops_eV": ["3.20", "3.63 (unfinished)", "3.87 (unfinished)"], "moved_with_spin": false, "rise_in_the_cell's_pressure_from_start_to_top_GPa": 0.89}}, {"cell": 3, "solution_energy_eV": {"r²SCAN": -0.55, "PBEsol": -0.88, "RPBE": -0.59}, "barrier_eV": {"r²SCAN": 2.47, "PBEsol": 2.55, "RPBE": 2.37}, "top_over_the_element_eV": {"r²SCAN": 1.92, "PBEsol": 1.67, "RPBE": 1.79}, "end_over_start_eV": {"r²SCAN": 1.65, "PBEsol": 1.5, "RPBE": 1.55}, "log10_of_the_hop's_rate_per_s": {"100 °C": {"r²SCAN": -20.4, "PBEsol": -21.6, "RPBE": -19.2, "spread": 2.4}, "400 °C": {"r²SCAN": -5.3, "PBEsol": -6.0, "RPBE": -4.6, "spread": 1.4}}, "host_settled_in_another_run_by_eV": {"r²SCAN": 0.2}, "in_r²SCAN": {"start's_distance_from_the_void_Å": 0.9, "at_the_start": {"neighbours": {"B": {"count": 7, "shortest_Å": 2.19, "mean_Å": 2.28}, "Zr": {"count": 7, "shortest_Å": 2.69, "mean_Å": 3.08}}, "charge_e": -0.19, "volume_Å³": 16.9, "moment_μB": 0.0}, "host_atoms_displaced_over_1_Å_at_the_start": {}, "rise_in_the_cell's_pressure_on_insertion_GPa": 1.04, "estimated_change_at_a_relaxed_volume_eV": {"solution_energy": -0.07, "barrier": -0.07}, "at_the_top": {"neighbours": {"B": {"count": 6, "shortest_Å": 2.03, "mean_Å": 2.21}, "Zr": {"count": 8, "shortest_Å": 2.62, "mean_Å": 3.18}}, "charge_e": -0.05, "volume_Å³": 17.1, "moment_μB": 0.0}, "moving_most_across_the_top": "the guest", "at_the_end": {"neighbours": {"B": {"count": 8, "shortest_Å": 2.11, "mean_Å": 2.34}, "Zr": {"count": 7, "shortest_Å": 2.65, "mean_Å": 3.1}}, "charge_e": 0.09, "volume_Å³": 15.4, "moment_μB": 0.0}, "jump_Å": 2.21, "neighbours_left_behind": 7, "other_atoms_that_moved_over_1_Å": ["B 3.3", "B 1.8", "B 1.7"], "band": [[0.0, 0.0], [0.1, 0.11], [0.1, 0.42], [0.1, 0.55], [0.3, 0.79], [0.5, 2.37], [0.5, 1.72], [0.4, 1.71], [0.7, 2.17], [1.4, 2.6], [2.2, 1.63]], "other_bands'_tops_eV": ["3.78", "3.80", "3.83", "3.83", "4.20 (unfinished)", "4.66 (unfinished)"], "proposed_paths_that_gave_no_band": 1, "moved_with_spin": false, "rise_in_the_cell's_pressure_from_start_to_top_GPa": 0.69}}], "run_times": ["a search for paths on the learned potential PET-MAD-S 1.6 (121 atoms): 6,543 s on 16 vCPUs (AMD EPYC).", "r²SCAN relaxations and elastic bands in our DFT code, for a guest in a void, 18 runs (121 atoms): 13 to 94 s each on one H100.", "searches for saddles and their ends with a learned potential, and not DFT, 8 runs (121 atoms): 100 to 175 s each on one shared H100.", "searches for lower electronic states, and single points in r²SCAN, PBEsol and RPBE, in our DFT code, 9 runs (120 to 121 atoms): 23 to 69 s each on one H100.", "a search for paths on the learned potential PET-MAD-S 1.6, 2 runs (121 atoms): 1,898 to 2,139 s each on 4 vCPUs (AMD EPYC).", "r²SCAN relaxation of an element's crystal in our DFT code (2 atoms): 13 s on 8 vCPUs (AMD EPYC).", "PBEsol relaxation of an element's crystal in our DFT code (2 atoms): 9 s on 8 vCPUs (AMD EPYC).", "RPBE relaxation of an element's crystal in our DFT code (2 atoms): 10 s on 8 vCPUs (AMD EPYC).", "searches for lower electronic states, and single points in r²SCAN, PBEsol and RPBE, in our DFT code (120 atoms): 20 s on one H200."]}